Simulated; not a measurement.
{"formula": "Ni2Si", "space_group": "Pnma", "property": "relaxed structure and ground state", "method": {"name": "vdW-DF-cx", "program": "VASP 6.6.1", "in_general": "The crystal is relaxed with density functional theory in VASP, a plane-wave PAW code, using vdW-DF-cx, a nonlocal van der Waals functional, with spin. DFT starts from a learned potential's guess (PET-MAD or PET-OMat) where that lies near the starting structure, and from the starting structure too where the guess goes far. A few collinear magnetic orders are tried wherever a moment survives, and the relaxation keeps the starting symmetry unless such an order lowers it. All this is at 0 K, for perfectly ordered crystals, without zero-point energy, spin–orbit coupling or a Hubbard U. VASP gives the energies, forces and stresses, and our own optimiser moves the atoms and the cell, with the stress corrected for the finite cutoff."}, "structure": {"cell": {"a": 4.946, "b": 3.711, "c": 7.017}, "sites": [["Ni", "4c", 0.0415, 0.25, 0.2067], ["Ni", "4c", 0.171, 0.25, 0.5606], ["Si", "4c", 0.2095, 0.25, 0.8869]], "relaxed_in": "vdW-DF-cx", "starting_structure": "a measured one from the Crystallography Open Database", "before_relaxation": {"space_group": "Pnma", "cell": {"a": 4.99, "b": 3.72, "c": 7.06}, "sites": [["Ni", "4c", 0.042, 0.25, 0.203], ["Ni", "4c", 0.175, 0.25, 0.563], ["Si", "4c", 0.237, 0.25, 0.886]]}}, "values": {"volume_Å3_per_atom": 10.73, "density_g_per_cm3": 7.5, "formation_energy_eV_per_atom": -0.581, "band_gap_eV": 0.0, "magnetic_order": "none"}, "measured": ["Measured at an unlisted temperature: a = 4.990 Å, b = 3.720 Å and c = 7.060 Å (Toman, Acta Crystallographica 5, 329, 1952; COD 2310985). The relaxed volume is 1.7% smaller. In the measured cell, the relaxed fractional coordinates put every atom within 0.14 Å of its measured place."], "notes_on_the_results": {"notes": ["Relaxed Ni₂Si: space group Pnma, 12 atoms in the primitive cell, 10.73 Å³ per atom, 7.50 g/cm³", "Neighbours: Ni1 has 5 Si (2 at 2.33, 1 at 2.39 and 2 at 2.56 Å) and 8 Ni at 2.55 to 2.69 Å. Ni2 has 5 Si (3 at 2.30, 1 at 2.31 and 1 at 2.69 Å) and 8 Ni at 2.55 to 2.69 Å. Si has 10 Ni at 2.30 to 2.69 Å. The shortest Si–Si distance is 3.13 Å.", "Formation energy: −0.581 eV per atom, from ferromagnetic fcc Ni (space group Fm-3m) and Si (space group Fd-3m).", "Magnetism: no moments. No lower state came from starting with parallel spins.", "Band gap (vdW-DF-cx): none, so it is a metal. The density of states at the Fermi level, averaged over about 0.1 eV, is 0.49 per eV per atom."]}, "run_times": {"this_calculation": ["VASP, vdW-DF-cx single point, 5 runs (12 atoms): from 75 s (180 k-points, light settings) to 4.1 min (180 k-points, spin-polarised, light settings) on 16 vCPUs (AMD EPYC), summing to 12 min.", "The learned potential PET-OMat, finite-difference Hessian to precondition DFT's relaxation, 2 runs (12 atoms): 10 to 12 s each on 4 vCPUs (AMD EPYC).", "VASP, vdW-DF-cx relaxation, 2 runs (12 atoms, 3 steps): 4.9 min (144 k-points) and 7.1 min (360 k-points) on 16 vCPUs (AMD EPYC).", "VASP, vdW-DF-cx single point with band energies (12 atoms, 336 k-points, bands at 180 k-points): 6.3 min on 16 vCPUs (AMD EPYC).", "Together these used 8.2 vCPU-hours."]}}